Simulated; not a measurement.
{"formula": "KNaPb2Cl6", "space_group": "R3", "property": "refractive index and optical absorption", "method": {"name": "r²SCAN with spin–orbit coupling, by independent particles, with the shift that would give HSE06's gap without the coupling, and without excitons, local fields or phonons", "program": "dft", "known_error": "In our tests it missed 15 measured gaps of compounds of Tl, Pb or Bi by 0.4 eV on average, mostly too low, and eight refractive indices were 4% too high."}, "notes": ["Each transition is smeared by 0.1 eV, which limits how well an onset is placed.", "If this is a halide perovskite, its gap with the coupling is far too narrow: in our tests by 0.5 eV with germanium, and in static cubic cells by 1.1 to 2.1 with tin and 1.5 with lead.", "The remaining notes are on the crystal's structure and ground state.", "Without spin–orbit coupling, the gap in r²SCAN+rVV10 of a halide of Tl or Pb is typically about 10% too narrow.", "With spin–orbit coupling a gap in r²SCAN+rVV10 is usually too narrow, so it needn't be nearer the real one than the gap without."], "values": {"refractive_index_at_long_wavelengths": 1.9, "electronic_permittivity": 3.6, "refractive_index_at_589_nm": 1.98, "refractive_index_at_589_nm_by_polarisation": {"across c": 1.99, "along c": 1.97}, "birefringence_at_long_wavelengths": 0.017, "birefringence_at_589_nm": 0.019, "abbe_number": 14, "onset_of_direct_absorption_at_1_per_μm_eV": 3.21, "onset_above_band_gap_eV": 0.03, "onset_of_direct_absorption_at_10_per_μm_eV": 3.83, "direct_absorption_at_589_nm_per_μm": 0, "efficiency_of_an_ideal_solar_cell_0.5_μm_thick_by_direct_absorption_percent": 2.6}, "structure": {"cell": {"a": 7.417, "c": 19.054}, "sites": [["K", "3a", 0, 0, 0], ["Na", "3a", 0, 0, 0.4883], ["Pb", "3a", 0, 0, 0.2836], ["Pb", "3a", 0, 0, 0.7908], ["Cl", "9b", -0.011, 0.3007, 0.8849], ["Cl", "9b", 0.037, 0.6374, 0.0529]], "relaxed_in": "r²SCAN+rVV10", "starting_structure": "a calculated one from the Alexandria database"}, "ground_state": {"method": "r²SCAN+rVV10", "program": "dft", "energy_above_hull_meV_per_atom": 61, "magnetic_order": "none"}, "notes_on_the_results": {"notes": ["Every transition is moved up by 0.44 eV, which without the coupling would make the least direct gap 4.35 eV, as in HSE06. The coupling narrows r²SCAN's least direct gap by 1.14 eV, to 2.77 eV, which the shift makes 3.21 eV. It narrows r²SCAN's band gap by 1.08 eV, and the same change turns the 4.26 eV in HSE06 into 3.18 eV.", "The polarisations' onsets lie close together: their spread, from where one reaches 1 per μm to where all do, is 0.02 eV.", "Up to 10 eV, the mean ε₂, smoothed by 0.1 eV, has peaks of 2.4 at 4.2 eV, 3.9 at 5.2 eV and 3.7 at 7.0 eV.", "Sunlight (AM1.5G) offers 1.1 mA/cm² above the band gap of 3.18 eV, of which a film 500 nm thick on a mirror, with no reflection at its front, absorbs 1.0. With only the radiative loss of a perfect absorber with that gap, a film's efficiency would be 2.6%.", "Without the coupling, by the same functional and shift, absorption would reach 1 per μm at 4.35 eV, which is 0.09 eV above its band gap of 4.26 eV; the index at 589 nm would be 1.92; the Abbe number would be 20.0; a film's efficiency would be 0.0%."]}, "run_times": {"this_property": ["r²SCAN single point, 2 runs (10 atoms): 8 s (3×3×3 k-mesh) and 18 s (5×5×5 k-mesh) on 4 vCPUs (Intel Xeon).", "r²SCAN single point with band energies, 5 runs (10 atoms, 3×3×3 k-mesh): from 15 s (bands at 18 k-points) to 26 s (bands at 41 k-points) on 4 vCPUs (Intel Xeon), summing to 1.7 min.", "HSE06 single point with band energies (10 atoms, 16 k-points, bands at 2 k-points): 28 s on 16 vCPUs (Intel Xeon).", "r²SCAN+SOC single point with band energies (10 atoms, 3×3×3 k-mesh, with a search for the band edges over many further k-points): 9 s on 16 vCPUs (Intel Xeon).", "r²SCAN+SOC single point with independent-particle optics (10 atoms, 4×4×4 k-mesh, 12×12×12 k-mesh for the optics, 196 bands): 8.8 min on 16 vCPUs (Intel Xeon).", "r²SCAN single point with independent-particle optics (10 atoms, 4×4×4 k-mesh, 12×12×12 k-mesh for the optics, 98 bands): 92 s on 16 vCPUs (Intel Xeon).", "r²SCAN single point with independent-particle optics (10 atoms, 4×4×4 k-mesh, 98 bands, k·p interpolation between the k-points): 54 s on 4 vCPUs (Intel Xeon).", "Together these used 3.1 vCPU-hours."]}}